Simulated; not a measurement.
{"formula": "CsC2O2", "space_group": "C2/m", "property": "surface energy and band edges", "of": {"face": "(1 0 0)", "termination": "Cs, with 2 O at 0.55 Å beneath it as cut"}, "method": {"name": "r²SCAN on a slab, with HSE06 for the band edges that are marked so", "program": "dft", "known_error": "In our tests on ten faces, ionisation energies were on average 0.4 eV off in HSE06 and 0.8 in r²SCAN, and up to 1.1 and 1.7 too low (MgO), and seven faces' affinities 0.3 and 0.4 eV off on average, and up to 0.9 and 1.2; the surface energy is untested."}, "notes": ["The band edges are the crystal's own, and leave out the face's states in the gap.", "The cut breaks 11.8 Cs–O (3.18 Å) bonds per nm², for the two new faces together.", "The slab is bare and stoichiometric. A learned potential (PET-OMat) chose its cut and starting positions, from which r²SCAN relaxed it, with its middle held. A reconstruction may have been missed.", "The remaining notes are on the crystal's structure and ground state.", "The gap in r²SCAN is typically 20 to 30% too narrow, by our tests."], "structure": {"cell": {"a": 11.116, "b": 7.018, "c": 4.836, "beta": 92.25}, "sites": [["Cs", "4i", 0.154, 0, 0.2977], ["C", "8j", 0.0476, 0.3948, 0.8975], ["O", "8j", 0.1045, 0.2672, 0.7779]], "relaxed_in": "r²SCAN", "starting_structure": "a calculated one from the Materials Project", "slab": {"atoms": 40, "thickness_A": 22.2, "surface_cell": {"a": 4.84, "b": 7.02, "gamma": 90.0}}}, "values": {"surface_energy_J_per_m2": 0.15, "ionisation_energy_eV": 3.8, "electron_affinity_eV": 0.74, "ionisation_energy_hse06_eV": 4.6, "electron_affinity_hse06_eV": 0.38, "gap_at_face_eV": 2.92, "filled_surface_states_above_valence_top_eV": 0.13, "tensile_surface_stress_averaged_over_directions_N_per_m": 0.3, "outer_atoms_move_out_from_slab_middle_A": {"Cs": -0.14}}, "ground_state": {"method": "r²SCAN", "program": "dft", "energy_above_hull_meV_per_atom": 239, "magnetic_order": "none"}, "run_times": {"this_property": ["The learned potential PET-OMat, first guess at the structure, which DFT may not use (10 atoms): 13 s on 4 vCPUs (Intel Xeon).", "The learned potential PET-OMat, screening and relaxations of candidate slabs, 3 runs (at most 128 atoms): from 71 s (1 face) to 6.9 min (14 faces) on 16 vCPUs, summing to 9.5 min.", "r²SCAN relaxation in a fixed cell, 6 runs (cell with vacuum): from 15 s (30 atoms, 12 k-points, 6 steps) to 29 s (50 atoms, 9 k-points, 5 steps) on 16 vCPUs (Intel Xeon), summing to 2.1 min.", "r²SCAN single point, 5 runs (cell with vacuum): from 8 s (30 atoms, 12 k-points) to 33 s (30 atoms, 16 k-points) on 16 vCPUs, summing to 94 s.", "r²SCAN single point, 7 runs: from 11 s (10 atoms, 80 k-points) to 43 s (30 atoms, 15 k-points, cell with vacuum) on 4 vCPUs (Intel Xeon), summing to 2.8 min.", "r²SCAN single point with band energies, 3 runs (cell with vacuum): from 37 s (40 atoms, 15 k-points, bands at 22 k-points) to 55 s (50 atoms, 16 k-points, bands at 13 k-points) on 16 vCPUs (Intel Xeon), summing to 2.3 min.", "r²SCAN single point with band energies, 2 runs (10 atoms, bands at 1 k-point): 6 s (36 k-points) and 7 s (45 k-points) on 4 vCPUs (Intel Xeon).", "HSE06 single point with band energies (10 atoms, 36 k-points, bands at 6 k-points): 7 s on 16 vCPUs (Intel Xeon).", "HSE06 single point, 3 runs (30 atoms, cell with vacuum): from 25 s (4 k-points) to 44 s (6 k-points) on 16 vCPUs (Intel Xeon), summing to 1.7 min.", "Together these used 4.8 vCPU-hours.", "These runs were for 3 cuts of its faces together."]}}